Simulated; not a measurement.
{"formula": "Y6Al2SiS14", "space_group": "P3", "property": "band gap", "method": {"name": "HSE06, without phonons or spin–orbit coupling, but for the values that name the coupling", "program": "dft", "known_error": "In our tests on 150 semiconductors to which it gave 1 to 4 eV, HSE06 missed the measured gap by 0.3 eV on average, and was up to about 1 eV too narrow in ionic ones."}, "notes": ["HSE06's band edges were sought on its k-mesh, at points where the ground state's bands lie at or near their edges, and where its own levels pointed to a narrower gap. So a place that symmetry doesn't fix is usually taken from those bands, and is only rough.", "Coordinates of k are in the reciprocal axes of the conventional cell."], "values": {"band_gap_eV": 3.43, "gap_type": "indirect", "valence_top_at": "Γ", "conduction_bottom_at": "near k = (0.29, 0.33, 0.41)", "least_direct_gap_eV": 3.59, "least_direct_gap_at": "near k = (0.67, −0.33, 0.03)", "band_gap_with_spin_orbit_eV": 3.39}, "structure": {"cell": {"a": 9.699, "c": 5.924}, "sites": [["Y", "3d", 0.1132, 0.2986, 0], ["Y", "3d", 0.4729, 0.4383, 0.513], ["Al", "1a", 0, 0, 0.5845], ["Al", "1b", "1/3", "2/3", 0.6898], ["Si", "1c", "2/3", "1/3", 0.0895], ["S", "1a", 0, 0, 0.2114], ["S", "1c", "2/3", "1/3", 0.7319], ["S", "3d", 0.0981, 0.5684, 0.9243], ["S", "3d", 0.1862, 0.4243, 0.4586], ["S", "3d", 0.2417, 0.146, 0.7403], ["S", "3d", 0.4373, 0.1893, 0.2344]], "relaxed_in": "r²SCAN", "starting_structure": "a calculated one from the Materials Project"}, "ground_state": {"method": "r²SCAN", "program": "dft", "energy_above_hull_meV_per_atom": 5, "band_gap_eV": 2.85, "magnetic_order": "none"}, "notes_on_the_results": {"notes": ["The gap with spin–orbit coupling is HSE06's, less the 0.04 eV that the coupling takes from the gap in r²SCAN on this structure."]}, "run_times": {"this_property": ["HSE06 single point with band energies (23 atoms, 24 k-points, bands at 4 k-points): 61 s on 16 vCPUs (AMD EPYC).", "r²SCAN+SOC single point with band energies (23 atoms, 24 k-points, with a search for the band edges over many further k-points): 80 s on 16 vCPUs (AMD EPYC).", "Together these used 38 vCPU-minutes.", "Of these, the runs added for a study of the band edges with spin–orbit coupling (methods run: r²SCAN+SOC) used 21 vCPU-minutes.", "A calculation may also rest on runs that weren't added for it."]}}